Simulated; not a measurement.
{"formula": "HfO2", "space_group": "Pbca", "property": "point defect", "of": {"defect": "interstitial H"}, "method": {"name": "HSE06 supercell at one k-point, with the atoms relaxed from where r²SCAN left them after a search in PBEsol, and corrected for its size, with r²SCAN's changes of energy in a larger supercell of 192 atoms", "program": "VASP 6.6.1, with our DFT code for the band gap and the permittivities, and pydefect 0.10.1 for the correction", "known_error": "Hydrogen's levels were 0.09 eV from measured ones on average in eight semiconductors, though in wide gaps it came out deep where a shallow state is also seen; those tests had no larger supercell and no relaxation in the hybrid."}, "notes": ["Charges from +1 to −1 were calculated, in a supercell of 96 atoms whose images lie 10.5 Å apart. There, at one mean-value k-point, away from Γ, VASP relaxed 18 defect structures with PBEsol, and then, with r²SCAN, the best at each charge that the defect held. A relaxation stops, often at its first step in the second functional, once it is predicted to gain under 4 meV more in the first or 8 meV in the second, and that gain is counted. One that runs out of steps may have up to 50 meV left. The size correction (after Kumagai and Oba) uses a static permittivity of 19 to 23 by axis.", "Only its likeliest places were calculated, so a lower one may have been missed. Only the nearest neighbours are listed, so longer bonds may be left out.", "The remaining notes are on the crystal's structure and ground state.", "The measured crystal that matches it was made under high pressure, and may be only metastable at normal pressure.", "A real form can lie above another if it is made at high pressure or temperature. DFT can also misrank two forms, as r²SCAN puts rutile above anatase, and hcp Co above bcc.", "The gap in r²SCAN is typically 20 to 30% too narrow, by our tests."], "caution": "Some of these results are doubtful; see the notes after them.", "values": {"host_band_gap_eV": 5.97, "stable_charges": [1, -1], "transition_levels": [{"charges": "+1/-1", "above_valence_band_eV": 4.29, "below_conduction_band_eV": 1.68}]}, "structure": {"cell": {"a": 5.063, "b": 10.012, "c": 5.23}, "sites": [["Hf", "8c", 0.2453, 0.1155, 0.0351], ["O", "8c", 0.0023, 0.0229, 0.7385], ["O", "8c", 0.1275, 0.7102, 0.3742]], "relaxed_in": "r²SCAN", "starting_structure": "a measured one from the Crystallography Open Database"}, "ground_state": {"method": "r²SCAN", "program": "our DFT code", "energy_above_hull_meV_per_atom": 15, "magnetic_order": "none"}, "notes_on_the_results": {"notes": ["VASP then relaxed the perfect cell and four of the defect's structures in HSE06, on the same lattice. The perfect cell's atoms moved by up to 0.01 Å, which gained 0.01 eV, and the defect's structures were given the same moves beforehand. The valence-band top is the perfect cell's highest level, moved by r²SCAN's step from its k-point to the true top, and the gap of 6.0 eV is HSE06's by our DFT code. These values leave out spin–orbit coupling, which hardly changes the ground state's gap.", "With r²SCAN, VASP also relaxed the states that are stable or nearly so in a larger supercell, of 192 atoms whose images lie 14.2 Å apart, and corrected them likewise. That changed their energies by 0.00 eV at +1, 0.00 eV at 0 and 0.00 eV at −1. HSE06 wasn't run in that cell, and its energies at those charges are given the same changes.", "As the Fermi level rises through the gap, the defect's charge goes from +1 to −1. (+1/−1) lies 4.29 eV above the valence-band top and 1.68 eV below the conduction-band bottom. It takes more than one electron at once (negative U), and there the charge 0 lies 1.35 eV higher.", "Counting from the valence-band top, the study from r²SCAN's energies, in the same gap, has (+1/−1) at 4.18 eV.", "At a charge of +1, it has 1 O at 0.97 Å. At a charge of −1, it has 2 Hf at 1.92 to 1.99 Å and 5 O at 2.08 to 2.28 Å, and one O atom has moved 0.7 Å away from it.", "The defect's own relaxation in HSE06 gained 0.01 eV at +1, 0.01 eV at 0 and 0.01 eV at −1.", "From H₂ gas at 1000 K and 1 bar, whatever else that would form, H⁺ costs −2.04 eV with the Fermi level at the valence-band top.", "HSE06 often makes so wide a gap too narrow, by a few tenths of an eV or, in the widest, by over 2 eV, so levels may lie further from one edge or both than is given, and one just inside the true gap may be missed.", "The remaining notes are on the crystal's structure and ground state.", "The crystal lies 15 meV per atom above another structure of this formula, a measured one (COD 1528988) in space group P2_1/c."]}, "run_times": {"this_property": ["Our DFT code, r²SCAN single point (24 atoms, 48 k-points): 27 s on 4 vCPUs (AMD EPYC 7R43).", "Our DFT code, HSE06 single point with band energies (24 atoms, 18 k-points, bands at 8 k-points): 4.3 min on 16 vCPUs (Intel Xeon).", "Our DFT code, r²SCAN single point with band energies (24 atoms, 64 k-points, bands at 4 k-points): 20 s on 4 vCPUs (AMD EPYC).", "Our DFT code, r²SCAN DFPT Γ-point phonons, permittivity and Born charges with their ground state (24 atoms, 48 k-points, further k-points of its own for the field's response): 2.5 min on 4 vCPUs (AMD EPYC 9R05).", "pydefect, finite-size charge corrections, 28 runs: 2 to 6 s each on 4 vCPUs, summing to 86 s.", "Its runs, timed or not, include those on the perfect crystal, and the semilocal search for the defect's structures."]}}